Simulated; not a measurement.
{"formula": "SrPbCdO2Cl2", "space_group": "Cm", "property": "electric field gradients and quadrupole couplings", "method": {"name": "r²SCAN", "program": "dft", "known_error": "In our tests on 74 crystals, 83 quadrupole couplings of various elements lay typically 10% from the measured ones, and within 25% four times in five, though small ones can be far off."}, "notes": ["The gradients are for atoms at rest. Vzz is the tensor's principal value of largest size. A coupling is the size of eQVzz/h, for the isotope's tabulated quadrupole moment Q (Stone, IAEA, INDC(NDS)-0833, 2021). A site's number counts its element's sites in the structure's order.", "Spin–orbit coupling is left out, which can move the gradients at and beside Pb. In our tests it moved some heavy elements' by next to nothing, and Bi's in Bi₂Se₃ by over half.", "We haven't compared a gradient at Pb with measurement, so the known error doesn't cover it.", "The remaining notes are on the crystal's structure and ground state.", "The gap in r²SCAN is typically 20 to 30% too narrow, by our tests.", "With spin–orbit coupling a gap in r²SCAN is usually too narrow, so it needn't be nearer the real one than the gap without."], "caution": "Some of these results are doubtful; see the notes after them.", "values": {"sites": {"Sr": {"Vzz_1e21_V_per_m2": 7.74, "asymmetry": 0.15, "isotope": "87Sr", "quadrupole_coupling_size_MHz": 57.1, "highest_NQR_line_MHz": 9.5}, "Pb": {"Vzz_1e21_V_per_m2": 30.9, "asymmetry": 0.97}, "Cd": {"Vzz_1e21_V_per_m2": -29.3, "asymmetry": 0.07}, "O1": {"Vzz_1e21_V_per_m2": -5.72, "asymmetry": 0.92, "isotope": "17O", "quadrupole_coupling_size_MHz": 3.54, "highest_NQR_line_MHz": 0.949}, "O2": {"Vzz_1e21_V_per_m2": -6.48, "asymmetry": 0.23, "isotope": "17O", "quadrupole_coupling_size_MHz": 4.01, "highest_NQR_line_MHz": 1.19}, "Cl1": {"Vzz_1e21_V_per_m2": -2.62, "asymmetry": 0.9, "Vzz_axis": "at 90° to its shortest bond (to Cd)", "isotope": "35Cl", "quadrupole_coupling_size_MHz": 5.18, "highest_NQR_line_MHz": 2.92}, "Cl2": {"Vzz_1e21_V_per_m2": -2.07, "asymmetry": 0.8, "Vzz_axis": "at 69° to its shortest bond (to Cd)", "isotope": "35Cl", "quadrupole_coupling_size_MHz": 4.08, "highest_NQR_line_MHz": 2.25}}}, "structure": {"cell": {"a": 12.241, "b": 3.887, "c": 7.506, "beta": 121.97}, "sites": [["Sr", "2a", 0, 0, 0], ["Pb", "2a", 0.3763, 0, 0.5123], ["Cd", "2a", 0.1827, 0, 0.7338], ["O", "2a", 0.3721, 0, 0.8106], ["O", "2a", 0.9943, 0, 0.6638], ["Cl", "2a", 0.6007, 0, 0.3822], ["Cl", "2a", 0.7311, 0, 0.0383]], "relaxed_in": "r²SCAN", "starting_structure": "a calculated one from the Open Quantum Materials Database"}, "ground_state": {"method": "r²SCAN", "program": "dft", "energy_above_hull_meV_per_atom": 15, "magnetic_order": "none"}, "notes_on_the_results": {"notes": ["By Löwdin's projections, Cl1's p orbital along the axis of Vzz holds 1.87 electrons, and the two across it 1.86 each on average; Cl2's p orbital along the axis of Vzz holds 1.88 electrons, and the two across it 1.86 each on average. These counts move charge from anions to cations, so they compare only between sites with like neighbours, and to about 0.03 electron. In our tests an imbalance of under 0.2 electron followed the gradient poorly.", "Where the asymmetry is near 1, Vzz's sign and axis say little."]}, "run_times": {"this_property": ["r²SCAN single point with electric field gradients (7 atoms, 240 k-points): 21 s on 4 vCPUs (Intel Xeon).", "r²SCAN single point (7 atoms, 240 k-points): 30 s on 4 vCPUs (Intel Xeon).", "Together these used 3.4 vCPU-minutes."]}}